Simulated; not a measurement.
{"formula": "CsYGeS3", "space_group": "P2_1/m", "property": "orbital make-up of the electronic states", "method": {"name": "r²SCAN+rVV10, with Löwdin's projections of the states", "program": "our DFT code", "known_error": "In our tests on 61 crystals, our DFT code and VASP agreed within 0.05 eV on a centre and 1 point on a share nine times in ten, but another choice of orbitals often changes a share by 10 to 60% of itself, and typically moves a centre by 0.1 eV, or by 0.3 for an early metal's d and 0.7 for a metal's p."}, "notes": ["Our DFT code projects the states on free atoms' orbitals, made orthogonal by Löwdin's method, and our own script averages over energy, so counts and shares are approximate.", "A shell's centre is the mean energy of the middle 80% of its filled states, over all its element's atoms, and its marks are the means around their 10% and 90% points. Its count includes its share of the bonds, so a formally empty shell has one too.", "Energies are from the valence-band top, and states are counted down to −17 eV. A shell may have gaps between its marks, so its centre is a mean and needn't be a level. Weight in a distant band can pull a mark far out, and the centre too.", "The shares of the highest filled and the lowest empty state are means over any states that are degenerate with them. Those within 0.3 eV can differ, since a flatter band nearby can outweigh that state.", "The rest of the states lies in shells that aren't named, such as most elements' outer s, or in no orbital, as between the atoms. Most metals' empty p shells aren't projected on, so their neighbours' counts and shares take in part of that weight.", "The empty d shell of Cs isn't projected on, so the other atoms' shares take in part of that weight.", "The d shell of Y is wide enough to take in part of the neighbours' states, so its weight in the filled states can be too high.", "These states are calculated without spin–orbit coupling, which would split Cs 5p.", "The remaining notes are on the crystal's structure and ground state.", "The gap in r²SCAN+rVV10 is typically 20 to 30% too narrow, by our tests."], "values": {"filled_shells": {"Cs 5p": {"electrons_per_atom": 6.0, "centre_eV": -8.51, "lower_mark_eV": -9.0, "upper_mark_eV": -8.0}, "Y 4d": {"electrons_per_atom": 1.8, "centre_eV": null, "lower_mark_eV": null, "upper_mark_eV": -1.7}, "Ge 4s": {"electrons_per_atom": 1.6, "centre_eV": -7.16, "lower_mark_eV": -12.9, "upper_mark_eV": -0.8}, "Ge 4p": {"electrons_per_atom": 2.1, "centre_eV": null, "lower_mark_eV": null, "upper_mark_eV": -1.2}, "S 3p": {"electrons_per_atom": 4.8, "centre_eV": -2.39, "lower_mark_eV": -4.4, "upper_mark_eV": -1.1}}, "shares_within_0.3_eV_of_the_valence_band_top_percent": {"S 3p": 54, "Ge 4s": 25, "Ge 4p": 11, "Y 4d": 4, "the rest": 5}, "shares_within_0.3_eV_of_the_conduction_band_bottom_percent": {"Ge 4p": 52, "S 3p": 17, "Ge 4s": 13, "Y 4d": 2, "the rest": 16}, "shares_of_the_highest_filled_state_percent": {"S 3p": 58, "Ge 4s": 26, "Ge 4p": 10, "Y 4d": 3, "the rest": 4}, "shares_of_the_lowest_empty_state_percent": {"Ge 4p": 52, "S 3p": 14, "Ge 4s": 11, "Y 4d": 2, "the rest": 21}}, "structure": {"cell": {"a": 8.756, "b": 3.903, "c": 11.081, "beta": 112.06}, "sites": [["Cs", "2e", 0.2349, 0.25, 0.2779], ["Y", "2e", 0.6338, 0.25, 0.1545], ["Ge", "2e", 0.1309, 0.25, 0.5613], ["S", "2e", 0.1248, 0.25, 0.7674], ["S", "2e", 0.5963, 0.25, 0.9016], ["S", "2e", 0.6786, 0.25, 0.4153]], "relaxed_in": "r²SCAN+rVV10", "starting_structure": "a calculated one from the Open Quantum Materials Database"}, "ground_state": {"method": "r²SCAN+rVV10", "program": "our DFT code", "energy_above_hull_meV_per_atom": 48, "magnetic_order": "none"}, "repeats": [{"of": "the analysis of the shells", "report": ["Where the record gives no value, any figure that this repeat has for it isn't a value either.", "Our own script projected VASP's r²SCAN+rVV10 states of our DFT code's structure on free atoms' orbitals, made orthogonal by Löwdin's method, so counts and shares are approximate.", "Filled states per atom, of the shells that this analysis covers, with their centre, and in brackets their mean energies around the 10% and the 90% mark: Cs 5p, 6.0 electrons at −8.51 eV (−8.96 to −8.00); Y 4d, 1.8 electrons at −3.75 eV (−12.14 to −1.69); Ge 4s, 1.6 electrons at −7.12 eV (−12.87 to −0.75); Ge 4p, 2.1 electrons at −4.48 eV (−12.36 to −1.16); S 3p, 4.7 electrons at −2.40 eV (−4.38 to −1.16).", "Energies are from the valence-band top, and states are counted down to −17 eV. A shell may have gaps between its marks, and a little weight in a distant band can pull either one far out. The d shell of Y is wide enough to take in part of its neighbours' states, so its count can be too high.", "The highest energy at which Cs 5p holds most of the states is −8.00 eV, with no empty range between that and the next filled states."]}, {"of": "the analysis of the band edges", "report": ["Where the record gives no value, any figure that this repeat has for it isn't a value either.", "Our own script projected VASP's r²SCAN+rVV10 states of our DFT code's structure on free atoms' orbitals, made orthogonal by Löwdin's method, so counts and shares are approximate.", "States within 0.3 eV of the valence-band top: 54% S 3p, 26% Ge 4s, 11% Ge 4p, 4% Y 4d and 5% in other orbitals. The highest filled state itself is 57% S 3p, 26% Ge 4s, 9% Ge 4p, 3% Y 4d and 4% in other orbitals. The d shell of Y is wide enough to take in part of its neighbours' states, so its share can be too high.", "States within 0.3 eV of the conduction-band bottom: 52% Ge 4p, 17% S 3p, 14% Ge 4s, 2% Y 4d and 16% in other orbitals. The lowest empty state itself is 52% Ge 4p, 13% S 3p, 11% Ge 4s, 2% Y 4d and 22% in other orbitals.", "The analysis covers only Y 4d, Ge 4s, Ge 4p and S 3p, so any other shell, such as the s of Cs and Y, counts among the other orbitals, however large its part."]}], "notes_on_the_results": {"notes": ["Part of Y 4d lies far down, among the s bands, which pull its lower mark down to −12.1 eV, and can pull its centre too, which comes out at −3.71 eV, so neither is given as a value.", "Part of Ge 4p lies far down, among the s bands, which pull its lower mark down to −12.3 eV, and can pull its centre too, which comes out at −4.47 eV, so neither is given as a value.", "The highest energy at which Cs 5p holds most of the states is −8.01 eV, with no empty range between that and the next filled states."]}, "run_times": {"this_property": ["Our DFT code, r²SCAN+rVV10 single point with density of states (12 atoms, 63 k-points, 588-point k-mesh for the density of states): 49 s on 16 vCPUs (Intel Xeon)."]}}